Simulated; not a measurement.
{"formula": "MnPd12Bi3", "space_group": "P4/mmm", "property": "magnetic ground state among collinear orders", "method": {"name": "r²SCAN", "program": "dft", "known_error": "On metals of V to Ni other than oxides and halides in our tests, it told rightly whether a magnet has a net moment or is an antiferromagnet in 82 of 96, made strong magnets' net moments 14% too large on average, and gave moments to 13 of 22 that have no magnetic order. Its competing phases and elements may have used any of our builds. Put on one zero, their energies agreed within 0.13 meV per atom in nine of ten, but about one magnetic run in fifty ended in another state."}, "notes": ["The moments are spins alone, and a site's is that within a sphere whose radius is about 0.4 of its atom's shortest bond.", "A label such as Pd1 counts that element's sites, in the structure's order.", "The values with spin–orbit coupling rest on a further run, with no atom moved and the spins started along c. All the others leave it out.", "Plain r²SCAN's moments in the antiferromagnetic metals that we tested were about right where the measured ones are large, but 1 to 2 μB too high where those are about 2 μB or less. Plain r²SCAN also gives moments, small or large, to many metals that have no magnetic order."], "caution": "Some of these results are doubtful; see the notes after them.", "values": {"magnetic_order": "antiferromagnetic", "kind_of_order_is_decided_in_this_method": false, "net_moment_μB_per_formula_unit": 0.0, "site_moments_μB": {"Mn": [4.28, -4.28], "Pd1": [0.12, -0.12], "Pd3": [0.03, -0.03], "Pd4": [0.07, -0.07]}, "with_spin_orbit": {"sizes_of_spin_moments_μB": {"Mn": 4.27}}, "without_it_on_the_same_k_points": {"sizes_of_spin_moments_μB": {"Mn": 4.28}}, "list_of_orders": [{"order": "the ground state's order (spins opposed in none of the Mn–Mn pairs at 4.06 Å and all at 16.15 Å)", "energy_meV_per_magnetic_atom": 0.0}, {"order": "parallel spins", "energy_meV_per_magnetic_atom": 0}, {"order": "spins opposed in half of the Mn–Mn pairs at 4.06 Å and half at 16.15 Å", "energy_meV_per_magnetic_atom": 4.7}, {"order": "spins opposed in half of the Mn–Mn pairs at 4.06 Å and all at 16.15 Å", "energy_meV_per_magnetic_atom": 8.6}, {"order": "spins opposed in all of the Mn–Mn pairs at 4.06 Å and all at 16.15 Å", "energy_meV_per_magnetic_atom": 25}]}, "structure": {"cell": {"a": 4.06, "c": 16.155}, "sites": [["Mn", "1a", 0, 0, 0], ["Pd", "1c", 0.5, 0.5, 0], ["Pd", "1d", 0.5, 0.5, 0.5], ["Pd", "2h", 0.5, 0.5, 0.2491], ["Pd", "4i", 0, 0.5, 0.116], ["Pd", "4i", 0, 0.5, 0.3726], ["Bi", "1b", 0, 0, 0.5], ["Bi", "2g", 0, 0, 0.2374]], "relaxed_in": "r²SCAN", "starting_structure": "a calculated one from the Alexandria database"}, "ground_state": {"method": "r²SCAN", "program": "dft", "energy_above_hull_meV_per_atom": 4}, "notes_on_the_results": {"notes": ["By their coarse meshes of k-points, the list's energies can be several meV off.", "The magnetic order is undecided, since the lowest states are too close to rank with confidence. One of them has a net moment of 4.9 μB per formula unit, and the values are for another. Spins are parallel out to 14.64 Å, and opposed in all of the Mn–Mn pairs at 16.15 Å and in none at 16.24 Å. The spins form alternating (001) layers, 16.2 Å apart.", "This is the lowest state found from seven collinear starts. The list's distances and energies, per Mn, are from rougher runs with fewer k-points, on the structure relaxed from parallel spins. With the full k-points, and relaxed only where that promised a gain, this state lies 0.5 meV per Mn below parallel spins. Relaxing this order promised next to no gain, so its structure is the one to which the parallel start relaxed. The list leaves out further states, from +8.6 up."]}}